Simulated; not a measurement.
{"material": "amorphous SiO₂/largely crystalline HfO₂ with an oxide layer of 50% Ga and 50% Po", "family": "dipole layers between amorphous silica and largely crystalline hafnia", "design": {"dopant": "Ga", "codopant": "Po", "share": 50}, "added_cations_1e14_per_cm2": {"Ga": 3.63, "Po": 3.63}, "method": "Learned potentials made this structure. NEP89 quenched the two films, and PET-MAD relaxed them, and then, with every mass set to 25 u, melted the middle of the stack at 5000 K, held it at 3200 K for 4.5 ps, cooled it to 1400 K in 9 ps and then to 100 K, and relaxed it. r²SCAN at 500 eV (PAW, Γ point, dipole correction) then relaxed it for up to 12 steps, towards 0.12 eV/Å. Atoms tagged 0 stayed where the potentials put them, and those tagged 2 moved as one body. The undoped stacks' and crystalline oxides' values were calculated beforehand in the DFT code, with the same PAW files. A threshold shift is the vacuum step of a blank, which is the same stack with a layer of HfO₂, less this stack's.", "check_against_measurements": "This method missed its check: for six elements, differences between mean shifts were 0.32 V off, where 0.25 was allowed and predicting no change gives 0.44. That supports a large change's direction, and not its size. The other quantities are unchecked. No measured shift was compared for Ga. No measured shift was compared for Po.", "limits": "There is no silicon channel, gate metal or fixed charge, and the layer was put at the interface by hand. The potentials have no explicit long-range electrostatics. PET-MAD's energies favour large dipoles more than r²SCAN's do, so it probably exaggerates differences between layers. The slab's free faces can set its gap. The melt's height is fixed by an assumed volume for each oxide, which the added thickness mostly repeats.", "note": "This is one small glass. Its step scatters from glass to glass by 0.6 to 1.2 V, depending on the layer, so only the mean of many is a prediction. A state's shares are as the DFT code divides it among the atoms, and another division would give other shares.", "zero_of_the_shifts": "The blank only adds HfO₂ to HfO₂, which should shift nothing, yet its vacuum step lies 0.26 ± 0.05 V from that of the stack with no layer, for an unknown cause. So the zero of these shifts is unsure by about that much, and those from the blank were mostly more negative than the measured ones.", "threshold_shift_of_all_cells_V": {"mean": -0.516, "standard_error": 0.066, "cells": 127, "mean_from_the_stack_with_no_layer": -0.252}, "r2SCAN": {"vacuum_step_hafnia_less_silica_eV": -0.181, "slab_gap_eV": 2.869, "highest_filled_state_shares": {"O": 0.96, "Si": 0.0, "Hf": 0.04, "Ga": 0.0, "Po": 0.0}, "lowest_empty_state_shares": {"O": 0.49, "Si": 0.01, "Hf": 0.05, "Ga": 0.01, "Po": 0.45}, "threshold_shift_V": -0.703, "largest_force_left_eV_per_angstrom": 0.947, "dopants": {"Ga": {"effective_coordination_number": 4.14, "oxygen_bond_angstrom": 1.882, "share_of_its_oxygens_on_Si": 0.07, "share_of_its_oxygens_on_Hf": 0.79}, "Po": {"effective_coordination_number": 3.33, "oxygen_bond_angstrom": 2.035, "share_of_its_oxygens_on_Si": 0.54, "share_of_its_oxygens_on_Hf": 0.31}}, "Si_O_Si_bridges": 42, "oxygens_on_one_Si": 12, "O_O_bonds": 0}, "structure_from_the_learned_potentials": {"cell_angstrom": [10.5, 10.5, 29.0], "elements": "O Si O O O O Si O O O Si O O Si O O Si Si Si O O Si O O O Si Si O Si O O O Si O O Si Si O O Si O Si O Si O O O O Si Si O O Si O O Si O O Si O O O O O O O Si O O O Si O O O Hf O O O O O Hf O O Hf O O Hf O O O Hf O O O Hf O O O Hf O Hf O O O O O O O O O O O Hf O O Hf Hf Hf O O Hf O O Hf Hf Hf Hf Hf Hf Hf O O O Hf Hf Hf O O O O O O Hf O Ga O O Po O O Po Ga O O Po O O O Po Ga O Ga O O O O", "tags": "0100100010110011011101001011001101001001100010000001001000010111011011111122122211121122122121122121112221121222221121222221212221111111211112121111111111111111111111", "positions_angstrom": [[7.891, 5.193, 6.356], [9.159, 1.359, 10.639], [6.822, 0.282, 8.085], [1.609, 0.13, 8.036], [1.785, 2.243, 10.159], [0.536, 1.276, 5.914], [8.693, 3.921, 7.02], [8.406, 7.182, 8.057], [2.879, 0.344, 11.1], [0.491, 7.145, 7.949], [9.149, 4.692, 10.11], [7.868, 1.908, 9.85], [2.058, 3.404, 5.406], [9.74, 7.282, 8.995], [9.529, 6.247, 10.171], [7.07, 8.832, 9.986], [4.563, 2.6, 8.294], [2.199, 7.345, 11.792], [1.675, 3.806, 10.539], [5.023, 4.435, 12.316], [5.439, 8.671, 7.789], [9.912, 7.746, 13.154], [3.94, 5.146, 5.267], [1.858, 6.798, 5.676], [2.443, 4.817, 9.516], [4.308, 0.776, 5.966], [3.442, 4.734, 12.901], [10.362, 9.217, 13.821], [6.03, 9.64, 8.939], [7.02, 7.79, 5.883], [7.355, 1.454, 17.522], [5.118, 1.098, 12.246], [7.302, 1.797, 8.351], [9.721, 8.698, 9.768], [4.41, 7.724, 5.521], [0.564, 7.515, 6.353], [8.485, 8.97, 10.801], [9.622, 7.086, 5.725], [4.414, 2.258, 5.217], [4.34, 0.95, 10.813], [9.347, 2.331, 11.922], [1.221, 1.483, 8.838], [6.127, 2.892, 8.392], [3.434, 6.524, 6.003], [3.254, 6.297, 12.441], [3.928, 3.719, 7.34], [5.436, 10.142, 5.608], [4.317, 1.161, 7.557], [8.194, 6.815, 6.476], [3.628, 3.622, 5.751], [8.135, 2.38, 7.068], [0.64, 7.137, 12.224], [0.884, 2.815, 6.335], [3.536, 6.479, 7.613], [10.23, 1.156, 9.442], [1.424, 10.497, 6.414], [8.848, 4.271, 8.58], [2.868, 0.084, 5.678], [5.616, 8.594, 6.172], [0.071, 4.076, 10.57], [0.703, 9.109, 6.095], [3.278, 0.385, 13.996], [2.361, 3.898, 12.004], [4.976, 10.268, 9.932], [10.112, 3.799, 6.246], [4.273, 2.301, 9.895], [3.314, 6.165, 9.218], [1.507, 2.741, 7.851], [4.869, 5.96, 9.786], [8.621, 8.014, 12.123], [4.913, 0.201, 13.67], [2.54, 7.292, 10.172], [6.813, 9.284, 18.283], [4.514, 6.138, 17.654], [10.136, 0.632, 22.254], [8.388, 10.016, 21.967], [3.257, 0.494, 20.023], [6.636, 9.694, 23.779], [8.387, 7.292, 21.775], [8.383, 2.043, 21.767], [9.303, 10.353, 15.227], [5.583, 0.882, 14.948], [2.745, 6.665, 15.839], [4.885, 8.547, 23.356], [1.279, 1.029, 17.822], [2.324, 3.104, 16.729], [1.384, 8.548, 23.359], [1.384, 4.77, 21.969], [4.723, 0.68, 17.932], [4.885, 10.017, 21.964], [8.384, 3.294, 23.353], [7.211, 3.471, 19.469], [8.386, 4.768, 21.967], [4.92, 8.782, 16.176], [8.374, 1.765, 19.546], [3.136, 2.001, 23.723], [3.14, 7.253, 23.732], [10.022, 5.468, 20.041], [6.635, 5.881, 22.258], [1.841, 3.154, 19.501], [8.288, 5.592, 15.579], [10.222, 1.551, 15.562], [4.883, 4.769, 21.968], [6.632, 7.253, 23.727], [6.634, 2.002, 23.721], [8.547, 6.757, 17.453], [3.228, 5.823, 20.177], [4.881, 7.294, 21.772], [1.641, 5.478, 17.865], [4.883, 2.043, 21.767], [10.132, 2.0, 23.726], [1.384, 10.018, 21.966], [3.135, 0.632, 22.252], [1.382, 7.296, 21.777], [9.984, 0.609, 19.991], [8.22, 5.208, 19.07], [8.386, 8.546, 23.358], [1.468, 4.977, 19.76], [3.134, 9.694, 23.779], [1.382, 2.045, 21.769], [4.884, 3.294, 23.353], [10.137, 9.693, 23.782], [10.132, 7.251, 23.735], [0.542, 9.815, 18.715], [10.134, 5.884, 22.261], [5.038, 10.079, 19.637], [1.383, 3.296, 23.355], [6.637, 0.631, 22.251], [3.134, 5.884, 22.26], [6.183, 10.425, 16.695], [7.548, 4.579, 17.207], [5.385, 3.769, 15.941], [4.352, 3.455, 18.286], [3.685, 4.605, 16.451], [2.966, 1.927, 18.493], [0.319, 2.879, 16.883], [6.634, 4.442, 23.781], [6.606, 6.072, 19.94], [8.119, 0.908, 14.007], [10.251, 4.786, 16.153], [6.687, 0.644, 20.158], [10.134, 4.441, 23.783], [6.205, 3.142, 17.607], [3.133, 4.442, 23.783], [6.119, 8.206, 14.82], [4.384, 8.289, 19.086], [7.54, 9.317, 15.551], [0.852, 6.796, 16.582], [5.444, 9.195, 13.399], [8.747, 10.459, 11.321], [1.768, 0.045, 12.752], [4.838, 6.503, 19.506], [9.827, 8.408, 19.33], [9.704, 9.695, 17.129], [6.091, 5.902, 11.432], [8.28, 3.961, 14.356], [9.546, 6.807, 14.382], [2.58, 8.727, 12.523], [7.593, 2.585, 13.128], [3.724, 7.821, 17.256], [7.742, 4.58, 11.025], [8.45, 8.479, 18.155], [9.6, 3.032, 18.463], [1.92, 8.435, 17.713], [3.298, 4.447, 14.417], [6.73, 6.533, 14.668]]}, "structure_after_r2SCAN": {"cell_angstrom": [10.5, 10.5, 29.0], "elements": "O Si O O O O Si O O O Si O O Si O O Si Si Si O O Si O O O Si Si O Si O O O Si O O Si Si O O Si O Si O Si O O O O Si Si O O Si O O Si O O Si O O O O O O O Si O O O Si O O O Hf O O O O O Hf O O Hf O O Hf O O O Hf O O O Hf O O O Hf O Hf O O O O O O O O O O O Hf O O Hf Hf Hf O O Hf O O Hf Hf Hf Hf Hf Hf Hf O O O Hf Hf Hf O O O O O O Hf O Ga O O Po O O Po Ga O O Po O O O Po Ga O Ga O O O O", "tags": "0100100010110011011101001011001101001001100010000001001000010111011011111122122211121122122121122121112221121222221121222221212221111111211112121111111111111111111111", "positions_angstrom": [[7.891, 5.193, 6.356], [9.18, 1.324, 10.606], [6.822, 0.282, 8.085], [1.609, 0.13, 8.036], [1.833, 2.201, 10.127], [0.536, 1.276, 5.914], [8.693, 3.921, 7.02], [8.406, 7.182, 8.057], [3.013, 0.549, 11.367], [0.491, 7.145, 7.949], [9.24, 4.65, 10.103], [7.877, 1.874, 9.84], [2.058, 3.404, 5.406], [9.74, 7.282, 8.995], [9.536, 6.232, 10.16], [7.098, 8.845, 9.967], [4.563, 2.6, 8.294], [2.406, 7.354, 11.738], [1.775, 3.78, 10.474], [5.218, 4.382, 11.999], [5.439, 8.671, 7.789], [10.141, 7.772, 13.018], [3.94, 5.146, 5.267], [1.858, 6.798, 5.676], [2.51, 4.814, 9.473], [4.308, 0.776, 5.966], [3.713, 4.636, 12.637], [10.63, 9.222, 13.653], [6.03, 9.64, 8.939], [7.02, 7.79, 5.883], [8.452, 0.582, 16.876], [5.381, 1.134, 12.232], [7.302, 1.797, 8.351], [9.722, 8.708, 9.748], [4.41, 7.724, 5.521], [0.564, 7.515, 6.353], [8.502, 8.977, 10.791], [9.622, 7.086, 5.725], [4.414, 2.258, 5.217], [4.458, 0.999, 10.863], [9.458, 2.282, 11.852], [1.221, 1.483, 8.838], [6.127, 2.892, 8.392], [3.434, 6.524, 6.003], [3.34, 6.212, 12.421], [3.928, 3.719, 7.34], [5.436, 10.142, 5.608], [4.317, 1.161, 7.557], [8.194, 6.815, 6.476], [3.628, 3.622, 5.751], [8.135, 2.38, 7.068], [0.81, 7.204, 12.033], [0.884, 2.815, 6.335], [3.536, 6.479, 7.613], [10.227, 1.132, 9.394], [1.424, 10.497, 6.414], [8.848, 4.271, 8.58], [2.868, 0.084, 5.678], [5.616, 8.594, 6.172], [0.182, 4.078, 10.502], [0.703, 9.109, 6.095], [3.854, 0.072, 14.149], [2.491, 3.831, 11.917], [4.98, 10.281, 9.945], [10.112, 3.799, 6.246], [4.31, 2.308, 9.899], [3.454, 6.144, 9.212], [1.507, 2.741, 7.851], [4.953, 5.938, 9.725], [8.747, 8.023, 12.114], [5.376, 0.061, 13.528], [2.699, 7.313, 10.135], [7.778, 8.518, 17.822], [5.421, 5.434, 17.08], [10.974, -0.013, 21.68], [9.227, 9.371, 21.393], [3.976, -0.314, 19.432], [7.475, 9.049, 23.204], [9.226, 6.647, 21.201], [9.222, 1.397, 21.193], [9.825, 10.307, 15.26], [6.249, 0.466, 14.819], [3.548, 6.369, 15.383], [5.724, 7.901, 22.782], [2.304, 0.323, 17.325], [3.372, 2.386, 16.189], [2.223, 7.903, 22.785], [2.223, 4.124, 21.395], [5.64, -0.026, 17.532], [5.724, 9.372, 21.39], [9.223, 2.648, 22.779], [8.007, 2.657, 18.739], [9.225, 4.122, 21.393], [5.782, 8.13, 15.581], [9.209, 1.059, 19.005], [3.975, 1.356, 23.149], [3.979, 6.607, 23.158], [10.868, 4.802, 19.482], [7.474, 5.236, 21.684], [2.701, 2.547, 18.726], [9.475, 5.094, 15.311], [11.433, 1.056, 15.133], [5.722, 4.124, 21.394], [7.471, 6.608, 23.152], [7.473, 1.356, 23.147], [9.459, 6.1, 17.236], [4.067, 5.158, 19.575], [5.72, 6.648, 21.198], [2.433, 4.81, 17.25], [5.722, 1.397, 21.193], [10.97, 1.355, 23.152], [2.223, 9.372, 21.392], [3.974, -0.013, 21.678], [2.221, 6.65, 21.203], [10.876, 0.003, 19.505], [9.054, 4.454, 18.58], [9.225, 7.9, 22.784], [2.302, 4.326, 19.212], [3.973, 9.049, 23.205], [2.22, 1.4, 21.195], [5.722, 2.648, 22.779], [10.976, 9.047, 23.208], [10.971, 6.605, 23.161], [1.678, 9.331, 18.53], [10.973, 5.238, 21.687], [5.868, 9.338, 19.206], [2.222, 2.65, 22.781], [7.476, -0.015, 21.677], [3.973, 5.238, 21.686], [6.979, 9.582, 16.296], [8.394, 3.954, 16.652], [6.37, 3.189, 15.103], [5.468, 2.7, 17.524], [4.667, 3.926, 15.876], [3.962, 1.254, 17.89], [1.364, 2.397, 16.509], [7.473, 3.796, 23.207], [7.431, 5.308, 19.425], [8.797, 1.433, 14.466], [11.09, 4.07, 15.6], [7.538, -0.064, 19.589], [10.973, 3.796, 23.209], [7.241, 2.349, 16.746], [3.972, 3.796, 23.209], [6.802, 8.007, 13.931], [5.35, 7.572, 18.507], [8.232, 8.934, 14.817], [1.861, 6.528, 16.336], [5.911, 9.177, 12.87], [8.727, 10.459, 11.346], [2.161, -0.012, 13.111], [5.708, 5.764, 18.96], [11.064, 7.722, 18.822], [10.536, 9.231, 16.843], [6.405, 5.896, 11.34], [8.746, 4.23, 13.732], [9.93, 6.732, 14.22], [2.829, 8.7, 12.53], [7.812, 2.594, 13.188], [4.733, 7.15, 16.713], [7.912, 4.434, 11.037], [9.518, 7.883, 17.856], [10.461, 2.384, 17.958], [2.938, 7.86, 17.405], [3.767, 4.095, 14.121], [6.78, 6.292, 13.37]]}, "run_times": ["melt and quench of 2 cells with the learned potential PET-MAD, 64 runs (166 atoms): 2,006 to 6,921 s each on 4 vCPUs (AMD EPYC, Intel Xeon).", "r²SCAN relaxation, 128 runs (166 atoms): 451 to 1,874 s each on 16 vCPUs (AMD EPYC, Intel Xeon).", "HSE06 single point, 4 runs (166 atoms): 658 to 1,834 s each on 16 vCPUs (AMD EPYC, Intel Xeon)."]}